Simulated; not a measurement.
{"formula": "Ba2PaO3N", "space_group": "Immm", "property": "electric field gradients and quadrupole couplings", "method": {"name": "r²SCAN", "program": "dft", "known_error": "In our tests on 74 crystals, 83 quadrupole couplings of various elements lay typically 10% from the measured ones, and within 25% four times in five, though small ones can be far off."}, "notes": ["The gradients are for atoms at rest. Vzz is the tensor's principal value of largest size. A coupling is the size of eQVzz/h, for the isotope's tabulated quadrupole moment Q (Stone, IAEA, INDC(NDS)-0833, 2021). A site's number counts its element's sites in the structure's order. The gradients are calculated with harder PAW data than usual, which can change the gradients at elements other than Pa by about a tenth.", "Spin–orbit coupling is left out, which can move the gradients at and beside Pa. In our tests it moved some heavy elements' by next to nothing, and Bi's in Bi₂Se₃ by over half.", "The remaining notes are on the crystal's structure and ground state.", "Few compounds of Pa have been made, so a missing competing phase is likelier than usual.", "Where empty 5f levels set the gap, that in r²SCAN can be far narrower than a hybrid functional's, and we haven't tested it against measurement.", "With spin–orbit coupling a gap in r²SCAN is usually too narrow, so it needn't be nearer the real one than the gap without."], "values": {"sites": {"Ba": {"Vzz_1e21_V_per_m2": -13.1, "asymmetry": 0.51, "isotope": "137Ba", "quadrupole_coupling_size_MHz": 74.9, "highest_NQR_line_MHz": 39.1}, "Pa": {"Vzz_1e21_V_per_m2": -3.47, "asymmetry": 0.58, "Vzz_axis": "along a (towards a neighbouring N)"}, "O1": {"Vzz_1e21_V_per_m2": -1.87, "asymmetry": 0.31, "isotope": "17O", "quadrupole_coupling_size_MHz": 1.16, "highest_NQR_line_MHz": 0.341}, "O2": {"Vzz_1e21_V_per_m2": -3.14, "asymmetry": 0.47, "isotope": "17O", "quadrupole_coupling_size_MHz": 1.94, "highest_NQR_line_MHz": 0.56}, "N": {"Vzz_1e21_V_per_m2": -2.83, "asymmetry": 0.28, "isotope": "14N", "quadrupole_coupling_size_MHz": 1.4, "highest_NQR_line_MHz": 1.15}}}, "structure": {"cell": {"a": 4.38, "b": 4.467, "c": 13.599}, "sites": [["Ba", "4i", 0, 0, 0.3526], ["Pa", "2a", 0, 0, 0], ["O", "2d", 0.5, 0, 0.5], ["O", "4i", 0, 0, 0.1635], ["N", "2b", 0, 0.5, 0.5]], "relaxed_in": "r²SCAN", "starting_structure": "a calculated one from the Alexandria database"}, "ground_state": {"method": "r²SCAN", "program": "dft", "energy_above_hull_meV_per_atom": 0, "magnetic_order": "none"}, "run_times": {"this_property": ["r²SCAN single point with electric field gradients (7 atoms, 288 k-points, 800 eV cutoff): 79 s on 4 vCPUs (Intel Xeon)."]}}